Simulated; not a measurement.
{"formula": "Y2Au2Pb", "space_group": "P4_2/mnm", "property": "Bader charges", "method": {"name": "r²SCAN, with Bader's analysis of the density", "program": "our DFT code", "known_error": "In our tests on over 100 crystals, our DFT code's and VASP's mean charges of an element differed by 0.01 e in the median, and by about 0.3 e at most, in perchlorates, where our DFT code's match a calculation with all the electrons."}, "notes": ["A Bader charge is not an oxidation state: in a salt it's usually smaller, and in an alloy it also counts how the atoms share the space.", "Our own script averages the atoms' charges, and gives any maximum of the density on a bond between two like atoms of a non-metal or metalloid to those atoms.", "Electrons between the atoms, as in an electride, count as an atom's unless the density has a maximum there.", "The values leave out spin–orbit coupling."], "values": {"mean_charges_e": {"Y": 1.75, "Au": -1.49, "Pb": -0.52}, "mean_basin_volumes_Å3": {"Y": 15.8, "Au": 28.2, "Pb": 31.6}}, "structure": {"cell": {"a": 7.992, "c": 7.488}, "sites": [["Y", "4f", 0.1573, 0.1573, 0], ["Y", "4g", 0.3178, 0.6822, 0], ["Au", "8j", 0.3742, 0.3742, 0.2219], ["Pb", "4d", 0, 0.5, 0.25]], "relaxed_in": "r²SCAN", "starting_structure": "a calculated one from the Materials Cloud three-dimensional crystals database, as copied in the data set Massive Atomic Diversity"}, "ground_state": {"method": "r²SCAN", "program": "our DFT code", "energy_above_hull_meV_per_atom": 3, "magnetic_order": "none"}, "run_times": {"this_property": ["Our DFT code, r²SCAN single point with Bader charges (20 atoms, 200 k-points): 14 s on 16 vCPUs (AMD EPYC)."]}}